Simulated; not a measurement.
{"series": "β-Hydride elimination from iBu in Si(iBu)Z3, in the gas", "what_changes": "the ligand Z, which stays", "about": "These values are gathered from the members' own records, and the series may have further members that aren't given here. A pair of members is compared in the methods that have both. The methods disagree on it if two put it in opposite orders, each by more than any stated margin, and it's otherwise too close to tell if one is within that margin. Signs are counted likewise. A percentage is null where the mean size is within the margin. Agreement between methods doesn't show that they're right.", "quantities": [{"quantity": "the reaction's enthalpy at 298 K, in kJ/mol", "methods_and_checks": ["Single points, in Gaussian bases, on PBE0-D3(BJ) structures, with shared vibrational and spin–orbit terms. CCSD(T) is in a triple-zeta basis, with MP2's correction to quadruple zeta. A member may never have been made. The check that follows covers only the members that are marked as within it. On 16 measured enthalpies of reductive elimination (of H2, CH4, SiH4 or a halogen, mostly from groups 13 and 14), ωB97M-V is off by a mean of 11 kJ/mol (3.7%), and passes the marks that were set beforehand."], "members": [{"member": "SiH3(iBu) (Z = H)", "ωB97M-V": 102.6, "PBE0-D3(BJ)": 111.5, "r²SCAN-D4": 102.1, "ωB97M(2)": 102.8, "CCSD(T)": 99.1}, {"member": "SiMe3(iBu) (Z = Me)", "ωB97M-V": 107.2, "PBE0-D3(BJ)": 114.1, "r²SCAN-D4": 104.9, "ωB97M(2)": 106.7, "CCSD(T)": 104.1}, {"member": "Si(iBu)4 (Z = iBu, isobutyl)", "ωB97M-V": 111.1, "PBE0-D3(BJ)": 115.8, "r²SCAN-D4": 105.0, "ωB97M(2)": 108.7}, {"member": "Si(iBu)F3 (Z = F)", "ωB97M-V": 125.6, "PBE0-D3(BJ)": 133.5, "r²SCAN-D4": 126.2, "ωB97M(2)": 123.9, "CCSD(T)": 118.9}, {"member": "Si(iBu)Cl3 (Z = Cl)", "ωB97M-V": 128.0, "PBE0-D3(BJ)": 135.8, "r²SCAN-D4": 126.0, "ωB97M(2)": 128.3, "CCSD(T)": 123.2}, {"member": "Si(iBu)(NMe2)3 (Z = NMe2, dimethylamido)", "ωB97M-V": 110.1, "PBE0-D3(BJ)": 114.4, "r²SCAN-D4": 105.9, "ωB97M(2)": 108.3, "CCSD(T)": 105.8}, {"member": "Si(iBu)(OMe)3 (Z = OMe, methoxo)", "ωB97M-V": 119.7, "PBE0-D3(BJ)": 126.2, "r²SCAN-D4": 118.0, "ωB97M(2)": 117.9, "CCSD(T)": 114.9}], "agreement": {"margin": 4.0, "all methods": {"on_each_member's_sign": {"agree": 7, "disagree": 0}, "on_each_pair's_order": {"agree": 13, "disagree": 0, "too_close_to_tell": 8}}, "PBE0-D3(BJ) against ωB97M-V": {"on_each_member's_sign": {"agree": 7, "disagree": 0}, "on_each_pair's_order": {"agree": 15, "disagree": 0, "too_close_to_tell": 6}, "mean_difference": 6.71, "mean_absolute_difference_as_percent_of_the_mean_size": 5.8, "mean_absolute_difference_in_changes_between_members_as_percent_of_their_mean_size": 17.5}, "r²SCAN-D4 against ωB97M-V": {"on_each_member's_sign": {"agree": 7, "disagree": 0}, "on_each_pair's_order": {"agree": 14, "disagree": 0, "too_close_to_tell": 7}, "mean_difference": -2.31, "mean_absolute_difference_as_percent_of_the_mean_size": 2.2, "mean_absolute_difference_in_changes_between_members_as_percent_of_their_mean_size": 22.9}, "ωB97M(2) against ωB97M-V": {"on_each_member's_sign": {"agree": 7, "disagree": 0}, "on_each_pair's_order": {"agree": 16, "disagree": 0, "too_close_to_tell": 5}, "mean_difference": -1.1, "mean_absolute_difference_as_percent_of_the_mean_size": 1.1, "mean_absolute_difference_in_changes_between_members_as_percent_of_their_mean_size": 10.9}, "CCSD(T) against ωB97M-V": {"on_each_member's_sign": {"agree": 6, "disagree": 0}, "on_each_pair's_order": {"agree": 12, "disagree": 0, "too_close_to_tell": 3}, "mean_difference": -4.53, "mean_absolute_difference_as_percent_of_the_mean_size": 3.9, "mean_absolute_difference_in_changes_between_members_as_percent_of_their_mean_size": 11.7}}}, {"quantity": "the saddle point's enthalpy over the separate reactants at 298 K, in kJ/mol", "methods_and_checks": ["Single points, in Gaussian bases, on PBE0-D3(BJ) structures, with shared vibrational and spin–orbit terms. CCSD(T) is in a triple-zeta basis, with MP2's correction to quadruple zeta. A member may never have been made. The check that follows covers only the members that are marked as within it. A check on 9 measured activation energies (of β-hydride elimination from alkyls of B, Al and Ga, and of the decay of SiH4, Si2H6 and GeH4) missed its marks, as only 5 gave a saddle in PBE0. With ωB97M-V added for such saddles, 9 of the same cases give one, and ωB97M-V is off by a mean of 10 kJ/mol (6.3%), and most on Si2H6, whose saddle lies under its products. Its changes between like molecules are 83% off, and too few are clear for a verdict."], "members": [{"member": "SiH3(iBu) (Z = H)", "ωB97M-V": 293.9, "PBE0-D3(BJ)": 280.8, "r²SCAN-D4": 271.2, "ωB97M(2)": 302.3, "CCSD(T)": 301.5}, {"member": "SiMe3(iBu) (Z = Me)", "ωB97M-V": 336.5, "PBE0-D3(BJ)": 328.8, "r²SCAN-D4": 318.3, "ωB97M(2)": 341.5, "CCSD(T)": 340.9}, {"member": "Si(iBu)4 (Z = iBu, isobutyl)", "ωB97M-V": 331.7, "PBE0-D3(BJ)": 323.4, "r²SCAN-D4": 313.6, "ωB97M(2)": 334.3}, {"member": "Si(iBu)F3 (Z = F)", "ωB97M-V": 298.1, "PBE0-D3(BJ)": 292.4, "r²SCAN-D4": 281.0, "ωB97M(2)": 306.8, "CCSD(T)": 313.7}, {"member": "Si(iBu)Cl3 (Z = Cl)", "ωB97M-V": 285.4, "PBE0-D3(BJ)": 276.5, "r²SCAN-D4": 267.0, "ωB97M(2)": 293.3, "CCSD(T)": 296.3}, {"member": "Si(iBu)(NMe2)3 (Z = NMe2, dimethylamido)", "ωB97M-V": 311.7, "PBE0-D3(BJ)": 304.8, "r²SCAN-D4": 293.4, "ωB97M(2)": 314.3, "CCSD(T)": 316.3}, {"member": "Si(iBu)(OMe)3 (Z = OMe, methoxo)", "ωB97M-V": 300.6, "PBE0-D3(BJ)": 292.1, "r²SCAN-D4": 279.8, "ωB97M(2)": 304.9, "CCSD(T)": 308.3}], "agreement": {"margin": 4.0, "all methods": {"on_each_member's_sign": {"agree": 7, "disagree": 0}, "on_each_pair's_order": {"agree": 18, "disagree": 0, "too_close_to_tell": 3}}, "PBE0-D3(BJ) against ωB97M-V": {"on_each_member's_sign": {"agree": 7, "disagree": 0}, "on_each_pair's_order": {"agree": 20, "disagree": 0, "too_close_to_tell": 1}, "mean_difference": -8.44, "mean_absolute_difference_as_percent_of_the_mean_size": 2.7, "mean_absolute_difference_in_changes_between_members_as_percent_of_their_mean_size": 11.1}, "r²SCAN-D4 against ωB97M-V": {"on_each_member's_sign": {"agree": 7, "disagree": 0}, "on_each_pair's_order": {"agree": 20, "disagree": 0, "too_close_to_tell": 1}, "mean_difference": -19.1, "mean_absolute_difference_as_percent_of_the_mean_size": 6.2, "mean_absolute_difference_in_changes_between_members_as_percent_of_their_mean_size": 9.2}, "ωB97M(2) against ωB97M-V": {"on_each_member's_sign": {"agree": 7, "disagree": 0}, "on_each_pair's_order": {"agree": 19, "disagree": 0, "too_close_to_tell": 2}, "mean_difference": 5.64, "mean_absolute_difference_as_percent_of_the_mean_size": 1.8, "mean_absolute_difference_in_changes_between_members_as_percent_of_their_mean_size": 13.8}, "CCSD(T) against ωB97M-V": {"on_each_member's_sign": {"agree": 6, "disagree": 0}, "on_each_pair's_order": {"agree": 13, "disagree": 0, "too_close_to_tell": 2}, "mean_difference": 8.47, "mean_absolute_difference_as_percent_of_the_mean_size": 2.8, "mean_absolute_difference_in_changes_between_members_as_percent_of_their_mean_size": 24.1}}}]}